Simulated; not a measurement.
{"formula": "Sn4TeS3", "space_group": "Pm", "property": "relaxed structure and formation energy", "method": {"name": "r²SCAN+rVV10", "program": "our DFT code", "known_error": "On layered crystals in our tests, it missed measured formation enthalpies by 0.08 eV per atom and volumes by 1.9% on average. Its competing phases and elements may have used any of our builds. Put on one zero, their energies agreed within 0.13 meV per atom in nine of ten, but about one magnetic run in fifty ended in another state."}, "notes": ["A learned potential took the relaxation's first steps, and DFT finished it. No distortion of lower symmetry was looked for, except any that an order of spins or orbitals brings, so the crystal may be unstable against one.", "The values with spin–orbit coupling rest on a further run, with no atom moved. All the others leave it out. In our tests on six compounds, our DFT code and VASP differed by 0.01 eV per atom on average in the coupling's effect on the formation energy.", "The hull is built from a list of measured and predicted phases of these elements, in the same method. Most of those were relaxed by a learned potential and then loosely by DFT, which in a few left the potential's cell as it was.", "A label such as Sn1 counts that element's sites, in the structure's order.", "The formation energy is relative to grey Sn, trigonal Te and orthorhombic S₈.", "Our list of phases has no other structure of this formula, so none was compared.", "Without spin–orbit coupling, a narrow gap in r²SCAN+rVV10 of a compound of Sb, Te, Hg or Tl can be too wide as well as too narrow."], "caution": "Some of these results are doubtful; see the notes after them.", "values": {"formation_energy_eV_per_atom": -0.43, "energy_above_hull_meV_per_atom": 32, "cohesive_energy_eV_per_atom": 3.63, "band_gap_eV": 0.6, "gap_is_direct": false, "least_direct_gap_eV": 0.92, "density_g_per_cm3": 5.42, "volume_Å3_per_atom": 26.77, "magnetic_order": "none", "formation_energy_with_spin_orbit_eV_per_atom": -0.42, "band_gap_with_spin_orbit_eV": 0.56, "least_direct_gap_with_spin_orbit_eV": 0.86, "dimensions_of_bonding": 2, "is_polar": true, "nearest_neighbours_Å": {"Sn–S": 2.61, "Sn–Te": 2.91}, "neighbours": {"Sn1": "3 S (2 at 2.66 and 1 at 3.15 Å, the nearest two 100° apart), 1 Te at 3.00 Å and 2 Sn at 3.43 Å [SnS₃Te, all to one side, with angles of 81, 88, 100 and 163°; 2 more S at 3.68 Å]", "Sn2": "3 S at 2.66 Å and 1 Te at 3.48 Å [SnS₃Te, all to one side, with angles of 80, 92, 100 and 167°]", "Sn3": "1 S at 2.63 Å and 4 Te (2 at 2.91 and 2 at 3.29 Å)", "Sn4": "4 S (1 at 2.61, 2 at 2.66 and 1 at 3.30 Å) and 2 Sn at 3.43 Å [SnS₄, all to one side, with angles of 78, 92, 100 and 164°; 2 more S at 3.62 Å]", "Te": "6 Sn at 2.91 to 3.48 Å", "S1": "4 Sn (3 at 2.66 and 1 at 3.15 Å)", "S2": "4 Sn (1 at 2.63, 2 at 2.66 and 1 at 3.30 Å)", "S3": "3 Sn (1 at 2.61 and 2 at 2.66 Å)"}, "lowest_mixture_of_other_formulas": [{"formula": "SnS", "space_group": "Pnma", "share_of_atoms": 0.75, "formation_energy_eV_per_atom": -0.522, "structure_is_from": "the Materials Project"}, {"formula": "SnTe", "space_group": "Fm-3m", "share_of_atoms": 0.25, "formation_energy_eV_per_atom": -0.283, "structure_is_from": "the Materials Project"}], "energy_above_that_mixture_meV_per_atom": 32}, "structure": {"cell": {"a": 4.664, "b": 4.065, "c": 11.295, "beta": 90.16}, "sites": [["Sn", "1a", 0, 0, 0], ["Sn", "1a", 0.1955, 0, 0.4691], ["Sn", "1b", 0.4037, 0.5, 0.7254], ["Sn", "1b", 0.702, 0.5, 0.2116], ["Te", "1a", 0.8493, 0, 0.7415], ["S", "1a", 0.3414, 0, 0.2413], ["S", "1b", 0.351, 0.5, 0.9572], ["S", "1b", 0.8361, 0.5, 0.4359]], "relaxed_in": "r²SCAN+rVV10", "before_relaxation": {"source": "a calculated one, made by putting other elements into a structure from the Materials Project or the Crystallography Open Database and relaxing it with the learned potential PET-OMat", "space_group": "Pm", "cell": {"a": 4.664, "b": 4.121, "c": 11.712, "beta": 90.5}, "sites": [["Sn", "1a", 0, 0, 0], ["Sn", "1a", 0.2057, 0, 0.4699], ["Sn", "1b", 0.398, 0.5, 0.741], ["Sn", "1b", 0.7101, 0.5, 0.2229], ["Te", "1a", 0.8597, 0, 0.7451], ["S", "1a", 0.3426, 0, 0.2477], ["S", "1b", 0.3613, 0.5, 0.9653], ["S", "1b", 0.8375, 0.5, 0.4417]]}}, "notes_on_the_results": {"notes": ["With a gap as narrow as this crystal's, r²SCAN+rVV10 can put the wrong valley lowest, as it does in Ge.", "Through its 0 to 4 Te and 1 to 4 S, each Sn shares edges with 0 to 6 Sn, and corners with 6 to 12 Sn (Sn–S/Te–Sn 65 to 171°).", "The strongest bonds, judged by their lengths, form layers, and the shortest contact between those is Sn–S at 3.15 Å.", "No moments survive from a start with parallel spins.", "The band gap is indirect, from the zone-boundary point k = (0.5, 0, 0) to the zone-boundary point k = (0, 0.5, 0). The least direct gap lies at a point near k = (0.44, 0, −0.28). Here k is in the reciprocal axes of the conventional cell."]}, "run_times": {"relaxation_and_ground_state": ["The learned potential PET-MAD, first guess at the structure, which DFT may not use (8 atoms): 20 s on 4 vCPUs (AMD EPYC).", "Our DFT code, r²SCAN+rVV10 single point, 2 runs (8 atoms): 12 s (40 k-points, spin-polarised) and 19 s (60 k-points) on 4 vCPUs.", "Our DFT code, r²SCAN+rVV10 relaxation (8 atoms, 80 k-points, 10 steps): 2.4 min on 4 vCPUs (AMD EPYC 7R43).", "Our DFT code, r²SCAN+rVV10 relaxation (8 atoms, 192 k-points, 8 steps): 23 s on 16 vCPUs (AMD EPYC).", "Our DFT code, r²SCAN+rVV10 single point with band energies, 3 runs (8 atoms, 100 k-points): from 9 s (bands at 11 k-points) to 84 s (bands at 54 k-points) on 4 vCPUs, summing to 1.9 min.", "Our DFT code, r²SCAN+rVV10+SOC single point with band energies (8 atoms, 60 k-points, bands at 13 k-points): 38 s on 4 vCPUs (Intel Xeon Platinum 8488C).", "Together these used 29 vCPU-minutes."]}}